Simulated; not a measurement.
{"formula": "ScZrRu", "space_group": "Cmcm", "property": "Mössbauer parameters", "of": {"nucleus": "99Ru"}, "method": {"name": "r²SCAN", "program": "dft", "known_error": "In our tests its isomer shifts missed 11 measured ones by 0.06 mm/s on average, of a range of 1.9."}, "notes": ["The parameters are for atoms at rest. Velocities are for the γ ray of 89.4 keV. The coupling is eQVzz, for the excited level's tabulated quadrupole moment Q of +231 mb (Stone, IAEA, INDC(NDS)-0833, 2021).", "The isomer shift is against Ru metal, from the density at the nucleus by a straight line that is fitted to the measured shifts of 11 sites. Four of those are complex ions, which we calculated in salts of our own choice. We haven't compared this nucleus's calculated couplings with measured ones.", "Where the asymmetry is near 1, the signs and Vzz's axis say little."], "values": {"sites": {"Ru": {"isomer_shift_mm_per_s": -0.04, "quadrupole_coupling_mm_per_s": -0.63, "Vzz_1e21_V_per_m2": -8.19, "asymmetry": 0.83, "Vzz_axis": "along c"}}}, "structure": {"cell": {"a": 3.322, "b": 14.212, "c": 4.852}, "sites": [["Sc", "4c", 0, 0.0729, 0.25], ["Zr", "4c", 0, 0.7776, 0.25], ["Ru", "4c", 0, 0.4204, 0.25]], "relaxed_in": "r²SCAN", "starting_structure": "a calculated one from the Alexandria database"}, "ground_state": {"method": "r²SCAN", "program": "dft", "energy_above_hull_meV_per_atom": 37, "magnetic_order": "none"}, "notes_on_the_results": {"notes": ["By Löwdin's projections, Ru's d orbitals hold 7.53 electrons, and dxy + dx²−y² − (dxz + dyz)/2 − dz² is −0.06, with z along the axis of Vzz. These counts move charge from anions to cations, so they compare only between sites with like neighbours, and to about 0.03 electron. A positive imbalance makes Vzz more positive, but uneven p orbitals, which aren't counted, often outweigh it."]}, "run_times": {"this_property": ["r²SCAN single point with electric field gradients, 2 runs (6 atoms): 9 s (1,760 k-points) and 18 s (3,900 k-points) on 16 vCPUs (AMD EPYC).", "r²SCAN single point (6 atoms, 750 k-points): 21 s on 4 vCPUs (AMD EPYC).", "Together these used 8.6 vCPU-minutes."]}}